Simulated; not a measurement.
{"formula": "TiVPd14", "space_group": "P4/mmm", "property": "plasma frequency and Fermi velocity", "method": {"name": "r²SCAN", "program": "The DFT code and BoltzTraP2 26.3.1", "known_error": "In our tests on 28 metals, its plasma frequencies missed the measured ones by 13% in the median and were mostly too high, most of all in the magnets Fe and FeSn, at 1.7 and 2.6 times the measured."}, "notes": ["BoltzTraP2 interpolated the bands from 10625 irreducible k-points. The sums over the Fermi surface are at 300 K, without spin–orbit coupling. The plasma frequency is Drude's, unscreened. All electrons are taken to have one mean free path λ, which isn't calculated. Correlations that make electrons heavier are left out.", "These are the figures of the magnetic order that is given, and can change much with that order.", "The remaining notes are on the crystal's structure and ground state.", "r²SCAN can give a metal moments that are too large, or that the real one lacks, and can choose the wrong order."], "caution": "The crystal's structure or ground state is in some doubt; see the notes after the results.", "values": {"plasma_frequency_eV": 4.01, "rms_fermi_velocity_1e5_m_per_s": 2.99, "resistivity_times_mean_free_path_1e-16_ohm_m2": 10.8, "lowest_plasma_frequency_eV": 3.42, "highest_plasma_frequency_eV": 4.28, "resistivity_times_mean_free_path_along_best_axis_1e-16_ohm_m2": 9.65, "resistivity_times_mean_free_path_along_worst_axis_1e-16_ohm_m2": 14.0, "spin_polarisation_of_current_percent": -4}, "structure": {"cell": {"a": 5.502, "c": 7.811}, "sites": [["Ti", "1a", 0, 0, 0], ["V", "1c", 0.5, 0.5, 0], ["Pd", "1b", 0, 0, 0.5], ["Pd", "1d", 0.5, 0.5, 0.5], ["Pd", "2e", 0, 0.5, 0.5], ["Pd", "2f", 0, 0.5, 0], ["Pd", "8r", 0.2505, 0.2505, 0.2413]], "relaxed_in": "r²SCAN", "starting_structure": "a calculated one from the Alexandria database"}, "ground_state": {"method": "r²SCAN", "program": "dft", "energy_above_hull_meV_per_atom": 23, "magnetic_order": "ferromagnetic", "kind_of_order_is_decided_in_this_method": false}, "notes_on_the_results": {"notes": ["The plasma frequency is 4.28 eV in the ab plane and 3.42 along c, with a root mean square of 4.01.", "The resistivity times λ is 9.65 × 10⁻¹⁶ Ω m² in the ab plane and 14.0 along c, with a harmonic mean of 10.8.", "The mean plasma frequency is 2.78 eV for the majority spin and 2.89 eV for the minority spin, which add in squares. In these sums the two spins have 0.59 and 0.43 states per eV and atom, with root-mean-square velocities of 2.73 and 3.30 × 10⁵ m/s. With one relaxation time, the current's spin polarisation is 4%, in favour of the minority spin.", "The remaining notes are on the crystal's structure and ground state.", "The magnetic order is undecided, since the lowest states are too close to rank with confidence."]}, "run_times": {"this_property": ["r²SCAN single point with band energies, 79 runs (16 atoms, 864 k-points, spin-polarised): from 40 s (bands at 100 k-points) to 2.9 min (bands at 259 k-points) on 16 vCPUs, summing to 1.7 h.", "BoltzTraP2, band interpolation and Boltzmann transport, 5 runs (16 atoms, 30 bands): from 4 s (40 irreducible k-points) to 24 s (1,443 irreducible k-points) on 4 vCPUs (AMD EPYC), summing to 49 s.", "BoltzTraP2, band interpolation and Boltzmann transport, 2 runs (16 atoms, 30 bands): 98 s (3,888 irreducible k-points) and 11 min (10,625 irreducible k-points) on 32 vCPUs (AMD EPYC).", "Together these used 34 vCPU-hours."]}}